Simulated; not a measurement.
{"material": "amorphous Sn₅₅Zn₄₅ oxide", "nominal_atomic_percent": {"O": 60.78, "Sn": 21.57, "Zn": 17.65}, "how_its_cells_were_made": "The learned potential PET-MAD-S 1.6 cooled 6 melts of about 102 atoms (starting temperature 3200 to 3400 K) at 70 to 220 K/ps, with its pressure corrected to DFT's, to 45% of their starting temperature, and then to 300 K in a few ps. VASP, in r²SCAN+rVV10 without spin, then relaxed each glass's atoms and volume at 0 K. Springs kept the hot anions from pairing. So fast a quench leaves more disorder than a real glass has, and the composition may really crystallise or unmix.", "cell": "Number 3 of 6. One cell's values scatter about the glass's.", "atoms_in_the_cell": {"O": 62, "Sn": 22, "Zn": 18}, "structure": {"method": "A learned potential's quench, last relaxed in r²SCAN+rVV10 by our DFT code.", "cubic_cell_side_angstrom": 10.767, "positions_angstrom": {"O": [[1.91, 9.06, 7.65], [5.31, 5.55, 0.37], [6.99, 5.52, 3.33], [10.08, 8.12, 6.42], [5.46, 7.81, 2.61], [0.59, 3.36, 0.76], [7.41, 7.32, 6.15], [0.5, 7.15, 9.25], [8.92, 8.06, 3.83], [7.34, 5.29, 8.51], [7.12, 2.29, 7.2], [1.32, 4.18, 3.63], [3.81, 6.0, 4.02], [2.63, 8.81, 1.49], [2.13, 0.81, 6.16], [4.94, 1.42, 1.03], [1.29, 1.65, 9.33], [8.14, 10.21, 10.31], [3.4, 7.4, 9.96], [4.2, 10.28, 2.92], [5.3, 9.07, 7.58], [0.2, 1.59, 3.58], [5.56, 9.67, 0.61], [2.21, 3.77, 6.31], [1.62, 6.28, 6.29], [3.14, 2.08, 3.83], [2.06, 1.04, 1.17], [10.14, 4.95, 7.23], [2.24, 4.72, 9.15], [1.69, 7.42, 3.61], [3.86, 1.82, 7.7], [9.42, 5.24, 10.5], [10.1, 10.02, 2.11], [8.08, 2.23, 4.09], [7.14, 2.78, 0.26], [9.12, 0.07, 4.87], [6.72, 9.85, 4.72], [10.38, 2.47, 6.2], [7.82, 4.54, 5.8], [3.17, 10.3, 9.75], [3.69, 8.53, 5.27], [10.56, 7.52, 1.4], [1.8, 5.91, 0.98], [7.76, 10.31, 7.04], [5.7, 3.24, 2.81], [4.42, 6.04, 7.62], [3.17, 3.55, 1.31], [5.25, 1.07, 5.26], [0.83, 9.62, 4.63], [9.93, 5.4, 4.5], [7.81, 7.53, 0.86], [6.34, 7.6, 9.4], [9.29, 4.11, 2.14], [9.52, 1.42, 0.9], [8.78, 8.22, 8.81], [6.09, 0.57, 9.25], [10.5, 10.76, 7.42], [9.24, 2.82, 9.05], [4.72, 3.97, 5.61], [7.33, 0.34, 2.28], [4.46, 3.45, 9.76], [0.31, 9.47, 10.26]], "Sn": [[7.27, 1.04, 5.63], [0.3, 0.6, 5.48], [9.18, 0.89, 2.85], [8.36, 3.85, 7.57], [0.02, 8.48, 3.19], [0.45, 4.25, 5.51], [1.7, 2.54, 2.53], [9.17, 3.28, 0.27], [5.26, 3.52, 0.91], [8.38, 8.97, 5.6], [6.96, 9.56, 8.75], [10.71, 8.89, 8.26], [2.23, 3.1, 10.32], [1.53, 7.73, 0.14], [8.34, 4.24, 3.89], [3.55, 2.24, 5.8], [3.41, 5.44, 5.98], [8.11, 6.6, 9.84], [6.78, 0.68, 0.36], [3.59, 8.25, 3.32], [3.69, 10.51, 0.87], [4.05, 5.55, 9.55]], "Zn": [[2.49, 0.44, 8.14], [6.14, 9.67, 2.81], [2.27, 5.64, 2.81], [10.65, 5.46, 1.33], [7.53, 7.19, 2.75], [5.52, 2.17, 8.42], [0.43, 0.49, 0.21], [3.66, 8.79, 8.59], [1.76, 8.31, 5.85], [6.12, 6.96, 7.44], [5.34, 4.77, 3.91], [9.07, 6.31, 6.08], [5.67, 7.67, 0.59], [0.92, 5.71, 8.14], [4.88, 1.47, 3.2], [5.0, 9.8, 5.79], [9.27, 9.01, 0.56], [10.52, 1.76, 8.14]]}}, "density": {"method": "The volume that VASP's r²SCAN+rVV10 gave after the learned potential's quench.", "known_error": "It was 4% from the measured density (root mean square) in 45 oxide glasses and dense films.", "g_per_cm3": 6.36}, "thermal_conductivity": {"method": "Calculated by the harmonic theory of Allen and Feldman, in r²SCAN+rVV10 without spin, by our plane-wave PAW DFT code. That relaxed the cell's atoms again at its volume, to 0.003 eV/Å, and found its force constants by perturbation theory, at 500 eV and Γ. They were interpolated to 4×4×4 wavevectors, with the long-ranged forces of the Born charges. A mode's diffusivity sums its couplings to the others by the heat flux, and we gave that sum's delta function a Gaussian's standard deviation of 1 meV, which is four spacings of the lower half of the modes. The modes have Bose–Einstein statistics, and the structure is frozen at every temperature. Anharmonicity, the long free paths of sound waves, any electrons' heat and a film's interfaces are left out.", "known_error": "It usually reads low, and it failed its check on films. For about 55 bulk oxide glasses at room temperature, it gave a median 0.8 of the measured value, and 0.65 to 1.1 for eight in ten. About a quarter of those were measured as diffusivities, which we multiplied by our own heat capacities. For 19 oxide and nitride films the median was 0.8 too, but that range was 0.5 to 1.6, and it predicted the changes between one laboratory's films no better than assuming none. In–Zn and In–Ga–Zn oxides read 0.45 to 0.75, and no oxide of Hf or Zr could be checked. Other temperatures are nearly unchecked, and the cold values can be much lower still, as Si₃N₄'s was at 100 K.", "at_300_k_w_per_m_k": 0.815, "along_x_y_and_z_at_300_k_w_per_m_k": [0.769, 0.818, 0.859], "by_temperature_w_per_m_k": {"100 K": 0.457, "150 K": 0.601, "200 K": 0.7, "250 K": 0.768, "300 K": 0.815, "400 K": 0.873, "500 K": 0.905, "600 K": 0.924}}, "dielectric_response": {"method": "Perturbation theory in r²SCAN+rVV10 by our DFT code, on a shifted 2×2×2 mesh, with the ions' part from the harmonic modes at Γ. One soft mode can dominate that part in a cell.", "known_error": "These weren't themselves checked against measurements. In 356 oxide cells both constants were a median 2% above those of a method in VASP, whose static constant erred by about 25% against measured oxides. That one was 1.6 to 1.8 times too high for five of nine films with much La or Zr, and only 0.4 to 0.6 of the four highest measured constants, those of Nb₂O₅, SrTa₂O₆, LaLuO₃ and a bismuth borate.", "electronic_dielectric_constant": 4.38, "static_dielectric_constant": 15.0, "mean_born_charges_e": {"O": -2.08, "Sn": 4.03, "Zn": 2.22}}, "notes_on_the_results": {"remarks": ["1 of the 6 melts showed Bragg peaks at first, and ended amorphous only when cooled again, faster."]}, "run_times": ["r²SCAN+rVV10 relaxation, perturbation theory with a field and Allen–Feldman sums in our DFT code (102 atoms): 784 s on 16 vCPUs (AMD EPYC)."]}